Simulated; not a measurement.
{"material": "amorphous SiO₂/largely crystalline HfO₂ with an oxide layer of Sm, at 10.9×10¹⁴ cations/cm²", "family": "thinner and thicker dipole layers between amorphous silica and largely crystalline hafnia", "design": {"dopant": "Sm", "codopant": null, "share": 50, "cations": 12}, "added_cations_1e14_per_cm2": {"Sm": 10.88}, "method": "Learned potentials made this structure. NEP89 quenched the two films, and PET-MAD relaxed them, and then, with every mass set to 25 u, melted the middle of the stack at 5000 K, held it at 3200 K for 4.5 ps, cooled it to 1400 K in 9 ps and then to 100 K, and relaxed it. r²SCAN in our DFT code at 500 eV (PAW, Γ point, dipole correction) then relaxed it for up to 12 steps, towards 0.12 eV/Å. Atoms tagged 0 stayed where the potentials put them, and those tagged 2 moved as one body. The undoped stacks' and crystalline oxides' values were calculated beforehand in our DFT code, with the same PAW files. A threshold shift is the vacuum step of a blank, which is the same stack with a layer of HfO₂, less this stack's. The learned potential is poor for open 4f shells, so it melted Y in place of Sm, and only the DFT relaxation tells the two apart. There Sm is trivalent, with its 4f electrons held in the core, so their levels are left out of the gap. The blank's layer has as many cations as this one. What HSE06 adds to the blank is taken from a blank with eight. No cell was tested for whether bonds still join the silica to the hafnia.", "check_against_measurements": "At this dose the method failed its check. With La, Al and Y, mean shifts from the blank were 0.37 V off, where predicting no shift gives 0.29, though the three came out in the measured order. From the stack with no layer, which wasn't the check's zero, they were 0.20 V off. The measured values were interpolated or scaled from other doses, and the other elements and quantities are unchecked at this one. No measured shift was compared for Sm.", "limits": "There is no silicon channel, gate metal or fixed charge, and the layer was put at the interface by hand. The potentials have no explicit long-range electrostatics. PET-MAD's energies favour large dipoles more than r²SCAN's do, so it probably exaggerates differences between layers. The slab's free faces can set its gap. The melt's height is fixed by an assumed volume for each oxide, which the added thickness mostly repeats.", "note": "This is one small glass. Its step scatters from glass to glass by 0.6 to 1.2 V, depending on the layer, so only the mean of many is a prediction. A state's shares are as our DFT code divides it among the atoms, and another division would give other shares.", "caution": "Some of these results are doubtful; see the notes after them.", "zero_of_the_shifts": "The blank only adds HfO₂ to HfO₂, which should shift nothing, yet its vacuum step lies 0.41 ± 0.05 V from that of the stack with no layer, for an unknown cause. So the zero of these shifts is unsure by about that much, and those from the blank were mostly more negative than the measured ones.", "threshold_shift_of_all_cells_V": {"mean": -0.687, "standard_error": 0.083, "cells": 125, "mean_from_the_stack_with_no_layer": -0.275}, "r2SCAN": {"vacuum_step_hafnia_less_silica_eV": -2.088, "slab_gap_eV": 3.75, "highest_filled_state_shares": {"O": 0.95, "Si": 0.03, "Hf": 0.0, "Sm": 0.02}, "lowest_empty_state_shares": {"O": 0.39, "Si": 0.0, "Hf": 0.61, "Sm": 0.0}, "threshold_shift_V": 0.946, "largest_force_left_eV_per_angstrom": 1.604, "dopants": {"Sm": {"effective_coordination_number": 5.81, "oxygen_bond_angstrom": 2.35, "share_of_its_oxygens_on_Si": 0.36, "share_of_its_oxygens_on_Hf": 0.62}}, "Si_O_Si_bridges": 41, "oxygens_on_one_Si": 14, "O_O_bonds": 0}, "structure_from_the_learned_potentials": {"cell_angstrom": [10.5, 10.5, 31.0], "elements": "O O O O O O Si O Si Si Si O O O O O Si Si Si O O O O O O Si Si Si O O O Si O O O O Si O O O O Si O O O O Si Si O O Si Si O O Si O O O O O Si Si Si Si O O O Si O O O Si O O Hf O O Hf O Hf O O O Hf O Hf O O O O Hf O Hf Hf Hf Hf O O O O O O Hf O O O Hf O Hf O O O O Hf O O Hf Hf O O O Hf O O Hf O Hf O O O Hf Hf O O O Hf Hf O O O O Hf O O O O Sm Sm Sm O O O O O O Sm Sm Sm O Sm O O O O Sm O O Sm Sm O Sm O O Sm", "tags": "101110011011010001010010011000100001011110010000100011110011111001010101211122122221221112212111211211222111121122221212211221122111221221112221111111111111111111111111111111", "positions_angstrom": [[5.7, 2.054, 11.946], [5.072, 6.774, 6.66], [6.204, 6.008, 9.985], [8.695, 5.991, 12.691], [9.326, 10.375, 11.947], [7.881, 7.636, 6.322], [1.552, 8.604, 6.665], [9.244, 9.712, 14.497], [4.704, 5.344, 9.822], [4.148, 9.952, 6.497], [9.366, 0.533, 13.447], [3.851, 6.133, 10.978], [2.979, 3.093, 6.567], [8.41, 3.996, 16.503], [3.766, 5.393, 8.389], [9.77, 1.144, 8.754], [4.413, 2.364, 6.798], [3.863, 9.261, 13.998], [8.202, 1.289, 9.158], [7.455, 4.128, 11.843], [1.189, 4.68, 8.149], [5.832, 3.13, 6.49], [4.284, 0.124, 13.13], [2.469, 7.542, 7.529], [9.342, 5.638, 5.601], [1.16, 8.253, 10.646], [4.195, 1.362, 12.062], [9.357, 4.074, 6.048], [6.7, 7.83, 8.514], [0.802, 9.751, 7.528], [1.073, 6.818, 9.844], [0.252, 5.694, 9.01], [4.373, 0.968, 5.95], [9.897, 6.681, 8.009], [2.63, 5.498, 6.066], [7.897, 8.149, 10.864], [3.447, 0.871, 8.952], [7.617, 2.554, 9.987], [0.597, 9.648, 9.971], [5.63, 1.786, 15.684], [10.071, 3.808, 12.401], [7.42, 2.819, 6.77], [1.883, 1.278, 8.768], [5.163, 3.838, 10.244], [0.444, 3.66, 5.96], [4.423, 2.023, 8.387], [1.805, 4.212, 6.692], [0.62, 0.262, 8.768], [5.308, 8.325, 10.733], [3.784, 10.035, 8.09], [9.432, 7.019, 6.469], [6.34, 7.835, 6.936], [0.289, 1.173, 13.928], [9.673, 5.057, 10.136], [6.587, 7.587, 10.073], [2.756, 8.552, 10.737], [8.34, 2.939, 5.362], [7.462, 1.465, 7.703], [3.971, 7.96, 12.998], [3.718, 0.87, 10.581], [5.269, 2.037, 17.257], [9.038, 4.777, 11.638], [3.956, 7.726, 11.394], [3.541, 6.37, 7.115], [8.438, 3.956, 7.446], [7.63, 0.025, 10.001], [2.795, 9.296, 5.792], [6.467, 3.136, 10.976], [5.598, 9.187, 6.372], [2.488, 9.4, 14.802], [0.24, 7.899, 5.926], [7.887, 9.731, 11.42], [7.924, 3.093, 23.62], [6.009, 5.603, 18.173], [2.522, 6.381, 21.512], [1.283, 4.466, 17.953], [7.924, 10.094, 23.62], [4.086, 1.34, 24.117], [2.128, 2.223, 19.517], [1.42, 6.588, 25.212], [7.968, 1.342, 25.577], [10.452, 6.59, 23.818], [10.452, 3.09, 23.82], [8.077, 3.123, 21.465], [2.715, 4.839, 25.588], [1.421, 3.088, 25.213], [5.488, 4.915, 14.799], [6.522, 2.342, 18.265], [3.527, 8.294, 21.881], [7.968, 4.841, 25.575], [6.675, 3.088, 25.207], [8.712, 8.363, 21.884], [9.338, 4.84, 24.105], [1.292, 5.829, 16.391], [5.218, 5.082, 19.948], [7.928, 10.221, 21.343], [0.274, 1.339, 25.633], [9.186, 4.887, 21.948], [3.656, 10.075, 19.936], [5.528, 1.338, 25.638], [6.062, 6.985, 20.777], [8.379, 0.766, 16.543], [1.421, 10.088, 25.213], [0.274, 4.84, 25.634], [2.674, 6.592, 23.631], [6.792, 4.606, 21.091], [2.813, 3.024, 21.396], [9.18, 1.348, 21.951], [5.115, 1.13, 20.055], [10.45, 10.089, 23.821], [9.099, 3.132, 19.669], [4.493, 3.151, 20.057], [5.199, 10.089, 23.825], [6.675, 6.588, 25.206], [2.715, 1.342, 25.589], [5.528, 8.338, 25.638], [8.514, 2.358, 17.63], [9.338, 1.339, 24.105], [3.686, 6.46, 19.863], [2.673, 3.094, 23.63], [7.925, 6.593, 23.62], [7.874, 6.506, 21.463], [0.93, 6.987, 20.518], [2.716, 8.341, 25.587], [4.087, 8.339, 24.115], [0.943, 9.768, 20.543], [4.756, 8.323, 19.949], [5.528, 4.839, 25.638], [7.967, 8.34, 25.574], [0.037, 1.874, 17.741], [2.503, 10.23, 21.576], [2.078, 2.67, 17.599], [0.274, 8.338, 25.635], [5.199, 3.089, 23.825], [8.972, 10.256, 19.679], [6.675, 10.088, 25.207], [9.338, 8.339, 24.104], [2.953, 6.859, 16.376], [4.052, 1.261, 21.888], [0.988, 9.312, 17.552], [5.199, 6.588, 23.823], [4.086, 4.838, 24.116], [2.673, 10.095, 23.631], [1.498, 1.501, 21.843], [8.171, 1.549, 13.789], [10.355, 6.565, 17.736], [10.354, 8.415, 19.229], [3.147, 9.544, 16.942], [5.137, 6.797, 16.31], [5.013, 9.069, 15.192], [4.604, 0.771, 18.006], [2.014, 3.961, 15.35], [7.438, 6.654, 15.663], [0.547, 8.022, 12.092], [6.966, 9.752, 12.721], [1.158, 3.046, 13.506], [0.176, 0.219, 16.138], [4.148, 3.316, 14.876], [3.248, 2.481, 12.847], [7.607, 4.842, 14.433], [3.94, 4.848, 21.983], [4.806, 8.306, 17.991], [1.527, 4.544, 21.186], [0.073, 6.196, 14.919], [0.055, 5.126, 19.711], [4.105, 3.204, 17.151], [6.161, 9.762, 20.459], [8.174, 5.95, 17.533], [0.128, 1.274, 20.116], [2.234, 1.12, 16.371], [9.75, 7.651, 13.632], [6.794, 1.604, 21.098], [8.722, 6.558, 19.675], [6.9, 0.074, 14.777]]}, "structure_after_r2SCAN": {"cell_angstrom": [10.5, 10.5, 31.0], "elements": "O O O O O O Si O Si Si Si O O O O O Si Si Si O O O O O O Si Si Si O O O Si O O O O Si O O O O Si O O O O Si Si O O Si Si O O Si O O O O O Si Si Si Si O O O Si O O O Si O O Hf O O Hf O Hf O O O Hf O Hf O O O O Hf O Hf Hf Hf Hf O O O O O O Hf O O O Hf O Hf O O O O Hf O O Hf Hf O O O Hf O O Hf O Hf O O O Hf Hf O O O Hf Hf O O O O Hf O O O O Sm Sm Sm O O O O O O Sm Sm Sm O Sm O O O O Sm O O Sm Sm O Sm O O Sm", "tags": "101110011011010001010010011000100001011110010000100011110011111001010101211122122221221112212111211211222111121122221212211221122111221221112221111111111111111111111111111111", "positions_angstrom": [[5.754, 2.04, 11.89], [5.072, 6.774, 6.66], [6.218, 6.033, 10.006], [8.969, 5.778, 12.594], [9.425, 10.558, 11.788], [7.881, 7.636, 6.322], [1.552, 8.604, 6.665], [9.729, 9.691, 14.244], [4.727, 5.358, 9.801], [4.148, 9.952, 6.497], [9.726, 0.602, 13.305], [3.868, 6.116, 10.973], [2.979, 3.093, 6.567], [9.378, 3.6, 16.121], [3.766, 5.393, 8.389], [9.77, 1.144, 8.754], [4.413, 2.364, 6.798], [4.144, 9.229, 13.929], [8.202, 1.289, 9.158], [7.498, 4.09, 11.727], [1.189, 4.68, 8.149], [5.832, 3.13, 6.49], [4.344, 0.163, 13.085], [2.469, 7.542, 7.529], [9.342, 5.638, 5.601], [1.158, 8.242, 10.629], [4.249, 1.314, 11.93], [9.357, 4.074, 6.048], [6.7, 7.83, 8.514], [0.802, 9.751, 7.528], [1.085, 6.787, 9.85], [0.252, 5.694, 9.01], [4.373, 0.968, 5.95], [9.897, 6.681, 8.009], [2.63, 5.498, 6.066], [7.927, 8.162, 10.863], [3.447, 0.871, 8.952], [7.606, 2.575, 9.915], [0.632, 9.634, 9.947], [6.535, 1.744, 15.624], [10.048, 3.521, 12.161], [7.42, 2.819, 6.77], [1.883, 1.278, 8.768], [5.169, 3.841, 10.189], [0.444, 3.66, 5.96], [4.423, 2.023, 8.387], [1.805, 4.212, 6.692], [0.62, 0.262, 8.768], [5.306, 8.362, 10.679], [3.784, 10.035, 8.09], [9.432, 7.019, 6.469], [6.34, 7.835, 6.936], [0.641, 1.308, 13.697], [9.678, 4.948, 9.994], [6.614, 7.623, 10.077], [2.746, 8.519, 10.806], [8.34, 2.939, 5.362], [7.462, 1.465, 7.703], [4.162, 7.912, 12.967], [3.794, 0.731, 10.523], [6.133, 2.036, 17.177], [9.115, 4.629, 11.479], [3.993, 7.712, 11.365], [3.541, 6.37, 7.115], [8.438, 3.956, 7.446], [7.644, 0.024, 9.988], [2.795, 9.296, 5.792], [6.464, 3.139, 10.895], [5.598, 9.187, 6.372], [2.783, 9.246, 14.791], [0.24, 7.899, 5.926], [8.025, 9.759, 11.395], [9.05, 2.482, 23.247], [6.868, 5.207, 17.8], [3.686, 5.844, 21.157], [1.713, 4.528, 17.462], [9.05, 9.483, 23.247], [5.211, 0.728, 23.744], [2.711, 2.548, 19.16], [2.546, 5.977, 24.839], [9.094, 0.73, 25.204], [11.578, 5.979, 23.445], [11.577, 2.479, 23.447], [9.091, 2.465, 21.136], [3.841, 4.228, 25.215], [2.546, 2.477, 24.84], [5.996, 4.419, 14.556], [7.428, 2.463, 18.087], [4.691, 7.722, 21.512], [9.093, 4.23, 25.202], [7.801, 2.477, 24.834], [9.787, 7.729, 21.482], [10.464, 4.228, 23.732], [1.93, 5.81, 15.956], [6.266, 4.414, 19.559], [8.963, 9.615, 21.038], [1.4, 0.728, 25.26], [10.224, 4.242, 21.607], [4.619, 9.508, 19.5], [6.654, 0.727, 25.265], [7.181, 6.382, 20.337], [9.14, 0.343, 16.581], [2.547, 9.477, 24.84], [1.399, 4.229, 25.261], [3.8, 5.981, 23.258], [7.867, 3.994, 20.69], [3.807, 2.526, 21.054], [10.247, 0.729, 21.592], [6.139, 0.54, 19.836], [11.576, 9.477, 23.448], [10.089, 2.459, 19.346], [5.426, 2.5, 19.784], [6.324, 9.478, 23.452], [7.8, 5.976, 24.833], [3.841, 0.731, 25.216], [6.653, 7.726, 25.265], [9.403, 2.052, 17.358], [10.464, 0.728, 23.732], [4.797, 5.857, 19.472], [3.799, 2.482, 23.256], [9.051, 5.982, 23.247], [8.938, 5.882, 21.077], [2.166, 6.371, 20.019], [3.841, 7.73, 25.214], [5.213, 7.727, 23.742], [1.928, 9.074, 20.413], [5.856, 7.718, 19.566], [6.653, 4.227, 25.265], [9.093, 7.729, 25.201], [0.938, 1.719, 17.193], [3.538, 9.587, 21.214], [2.738, 2.755, 17.119], [1.399, 7.726, 25.262], [6.324, 2.478, 23.452], [9.901, 9.611, 19.362], [7.801, 9.476, 24.834], [10.464, 7.728, 23.731], [3.632, 6.731, 16.163], [5.086, 0.662, 21.585], [1.95, 9.568, 17.746], [6.325, 5.977, 23.45], [5.211, 4.227, 23.743], [3.799, 9.484, 23.258], [2.623, 0.877, 21.235], [8.518, 1.558, 13.87], [10.969, 6.958, 16.653], [11.306, 7.833, 18.918], [4.117, 9.426, 16.976], [5.844, 6.248, 15.998], [5.36, 9.121, 15.014], [5.714, 0.578, 17.795], [2.791, 3.814, 15.252], [8.155, 6.335, 15.355], [0.489, 8.025, 12.036], [7.185, 9.803, 12.751], [1.397, 3.42, 13.362], [1.11, -0.082, 15.711], [4.664, 2.632, 14.562], [3.329, 2.478, 12.573], [8.136, 3.911, 14.162], [5.11, 4.305, 21.587], [5.878, 7.947, 17.642], [2.574, 4.107, 21.376], [0.955, 5.612, 14.169], [1.168, 4.354, 19.675], [4.871, 3.08, 17.094], [7.149, 9.175, 20.21], [9.035, 5.53, 17.188], [1.203, 0.583, 19.482], [3.328, 1.146, 16.022], [9.952, 7.317, 13.732], [7.821, 0.991, 20.809], [9.908, 5.89, 19.329], [7.5, -0.259, 14.974]]}, "notes_on_the_results": {"known_limit": "Where our DFT code holds a lanthanide's 4f shell in the core, it uses pslibrary's PAW files with an added f projector. That projector was set by agreement with VASP, so a repeat in VASP isn't wholly independent. "}, "run_times": ["melt and quench of 2 cells with the learned potential PET-MAD, 64 runs (174 atoms): 2,109 to 6,602 s each on 4 vCPUs (AMD EPYC, Intel Xeon).", "r²SCAN relaxation in our DFT code, 126 runs (174 atoms): 210 to 1,578 s each on 16 vCPUs (AMD EPYC, Intel Xeon).", "HSE06 single point in our DFT code, 4 runs (174 atoms): 785 to 1,140 s each on 16 vCPUs (AMD EPYC, Intel Xeon)."]}